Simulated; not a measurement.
{"title": "First ligand exchange, on α-cristobalite SiO₂(101) with 4.9 single silanols per nm²: Fe(iPr-amd)₂ binds at O–H and loses iPr-amd as HiPr-amd", "sort": "first ligand exchange", "process": "Steps of this sort occur in a precursor's half-cycle of atomic layer deposition. These molecules and this surface are one of many combinations that were calculated for comparison, and need not be a working process.", "equation": "O–H* + Fe(iPr-amd)₂ → O–Fe(iPr-amd)* + HiPr-amd", "notation": "A star marks what is bound to the surface. iPr-amd is N,N'-diisopropylacetamidinato.", "surface": "α-cristobalite SiO₂(101) with 4.9 single silanols per nm²", "molecules": ["Fe(iPr-amd)₂, bis(N,N'-diisopropylacetamidinato)iron", "HiPr-amd, N,N'-diisopropylacetamidine"], "series": [{"series": "on several surfaces: Fe(iPr-amd)₂ binds at X–H and loses iPr-amd as HiPr-amd", "what_changes": "the surface", "here": "α-cristobalite SiO₂(101) with 4.9 single silanols per nm²"}, {"series": "on α-cristobalite SiO₂(101) with 4.9 single silanols per nm²: M(iPr-amd)₂ binds at O–H and loses iPr-amd as HiPr-amd", "what_changes": "the central atom M", "here": "Fe"}, {"series": "on α-cristobalite SiO₂(101) with 4.9 single silanols per nm²: FeL₂ binds at O–H and loses L as HL", "what_changes": "the ligand L", "here": "iPr-amd"}], "method": {"slab": "The slab was cut from the bulk crystal, with two sheets of tetrahedra. Its lowest layers are held at the bulk's places, and their cut bonds are capped with H. Its top was annealed with the learned potential PET-MAD-S 1.6, and r²SCAN+rVV10 then chose among several forms. The cell has r²SCAN+rVV10's own lattice constants. For this record DFT relaxed all but the 40 held atoms of the slab's 112 (Si₃₂H₁₆O₆₄), in a periodic cell of 12.86 by 12.86 Å at 99° (1.63 nm²) that is 27.5 Å high.", "dft": "Plane-wave PAW DFT in our DFT code, with a cutoff of 540 eV (around which the plane waves fade out), the Γ point alone, Gaussian smearing of 0.01 eV and a dipole correction. Each gas is one molecule in a box, at the same cutoff. Structures were converged on r²SCAN+rVV10's own forces, to 0.03 eV/Å unless a doubt says otherwise, by our optimiser, in which a learned potential only chooses the next point. Each energy is then a single point with a search for lower electronic states, magnetic ones included. The values in HSE06-D3(BJ), rev-vdW-DF2, RPBE and ωB97M-V are such single points on r²SCAN+rVV10's structures, and not those methods' own minima or saddles. RPBE has no dispersion term, so can put a state that dispersion binds, as it does a large adsorbed molecule, far too high.", "search": "Paths were searched with the potential PET-MAD (PET-MAD-S 1.6, learned from r²SCAN without spin), with D3(BJ) added. From 16 choices of reacting atoms it relaxed 218 poses with the bonds half made, tried to climb from 32 of them to saddles, and drove the bonds from 20 other starts, and found 43 paths, repeats included. The choices were of these sorts: at an OH bonded to one Si, with that group's own hydrogen; at an OH bonded to one Si, with the proton of a neighbour, an OH bonded to one Si; at an OH bonded to one Si, with that group's own hydrogen, from a start that also touches an OH bonded to one Si. A second learned potential made 169 further searches for saddles and relaxed 200 poses of the adsorbed gas. The path that is given began as the second potential's proposal. 7 of the lowest paths were then tried in DFT. The record gives one that runs downhill from the gas if there is one, and otherwise the lowest, preferring those without side reactions. Each saddle has a negative curvature in DFT, and was followed down on both sides. A lower path, or another reaction altogether, may exist. Any barrier between the gas and the path's start wasn't searched for in DFT.", "zero_point_terms": "They are harmonic, from the vibrations of 13 atoms at and around the reacting bonds, with all the others held. Each is for r²SCAN+rVV10's own states, and needn't suit a method whose value is between others. None is given for a value whose free molecule isn't wholly among those atoms.", "warnings": "The optimiser's points go through the program's interface for dynamics, which can warn of a trajectory's energy whenever the search jumps to an unrelated structure. A real change of electronic state at a given structure shows against its single point, and is then listed as a doubt."}, "known_errors": ["This sort of step missed our check against measurements. Against 4 measured apparent activation energies, of silanes with silica's OH and of water with Al–CH₃, with zero-point terms added, r²SCAN+rVV10 was off by 0.27 eV on average (31% of their mean size), and too low in 2. On the same structures the error was 0.26 eV (30%) in HSE06-D3(BJ), 0.28 eV (33%) in rev-vdW-DF2, 0.48 eV (56%) in RPBE. Of 5 differences over 0.3 eV between those cases, r²SCAN+rVV10 had the right sign in 3, and was off by 0.45 eV (55%) on average. One reference was measured in supercritical CO₂, and one is our slope through two measured rates. No barrier of a metal precursor, or on a nitride, was checked. As a rough test of energies, one molecule's ligand exchanges in r²SCAN+rVV10 released this share of a whole cycle's measured heat, which includes the film's condensation: 72% for Al₂O₃.", "In 97 random steps of this kind, searched with one potential, a second search with twice the tries found a path more than 0.1 eV lower, or one with no barrier, in 16, where barriers averaged 0.9 eV. Three slower ones hadn't ended, and neither search can find a mechanism that wasn't among its routes.", "On our structures, mostly of non-metals, VASP's single points repeated 133 of r²SCAN+rVV10's barriers to 0.008 eV on average (1% of their mean size), and 159 reaction energies to 0.012 eV (1%). A finer k-mesh moved such values by under 0.01 eV on average (under 1%), and by 0.17 eV at most.", "Energies are electronic ones, extrapolated to no smearing, with no zero-point, thermal or entropy terms and no spin–orbit coupling. They hold for this slab and coverage, and the slab's size wasn't varied for this case."], "reacting_bonds": {"site_and_mechanism": "at an OH bonded to one Si, with that group's own hydrogen", "bonds_to_form": ["H102–N144", "Fe113–O98"], "bonds_to_break": ["O98–H102"], "bonds_free_to_break_or_stay": ["Fe113–N144", "Fe113–N147"]}, "outcome": "One saddle was found on the path. The path's largest rise is from the path's end to the products apart.", "values": [{"quantity": "barrier", "definition": "The energy of the saddle less that of the path's start.", "eV": {"r²SCAN+rVV10": 0.2, "HSE06-D3(BJ)": 0.16, "rev-vdW-DF2": 0.2, "RPBE": 0.39, "ωB97M-V": 0.2}, "agreement": "The slab's 4 methods with dispersion span 0.04 eV, or 20% of r²SCAN+rVV10's value.", "zero_point_term_to_add_eV": {"r²SCAN+rVV10": -0.02}}, {"quantity": "saddle's energy from the gas", "definition": "The energy of the saddle less that of the reactants apart. It's negative where the saddle lies below the gas's level.", "eV": {"r²SCAN+rVV10": -1.1, "HSE06-D3(BJ)": -1.21, "rev-vdW-DF2": -0.85, "RPBE": 1.08, "ωB97M-V": -1.21}, "agreement": "The slab's 4 methods with dispersion agree on the sign, and span 0.36 eV, or 33% of r²SCAN+rVV10's value. RPBE, without dispersion, has the opposite sign to r²SCAN+rVV10."}, {"quantity": "reverse barrier", "definition": "The energy of the saddle less that of the path's end.", "eV": {"r²SCAN+rVV10": 1.01, "HSE06-D3(BJ)": 0.92, "rev-vdW-DF2": 0.94, "RPBE": 0.78, "ωB97M-V": 0.98}, "agreement": "The slab's 4 methods with dispersion span 0.09 eV, or 9% of r²SCAN+rVV10's value.", "zero_point_term_to_add_eV": {"r²SCAN+rVV10": -0.08}}, {"quantity": "largest rise", "definition": "Each method's own largest rise from one state to a later one, between the reactants and the products, among the states that it calculated. In r²SCAN+rVV10 it's from the path's end to the products apart.", "eV": {"r²SCAN+rVV10": 1.52, "HSE06-D3(BJ)": 1.47, "rev-vdW-DF2": 1.45, "RPBE": 1.08, "ωB97M-V": 1.53}, "agreement": "The slab's 4 methods with dispersion span 0.08 eV, or 5% of r²SCAN+rVV10's value."}, {"quantity": "adsorption energy", "definition": "The energy of the path's start less that of the reactants apart. It's negative where the gas binds, before it reacts. Only places near the reacting sites were searched.", "eV": {"r²SCAN+rVV10": -1.3, "HSE06-D3(BJ)": -1.37, "rev-vdW-DF2": -1.04, "RPBE": 0.7, "ωB97M-V": -1.4}, "agreement": "The slab's 4 methods with dispersion agree on the sign, and span 0.36 eV, or 28% of r²SCAN+rVV10's value. RPBE, without dispersion, has the opposite sign to r²SCAN+rVV10."}, {"quantity": "reaction energy", "definition": "The energy of the products apart less that of the reactants apart. It's negative where the step releases energy. The surface after was relaxed from this path's end, and may not be in its lowest form.", "eV": {"r²SCAN+rVV10": -0.58, "HSE06-D3(BJ)": -0.66, "rev-vdW-DF2": -0.34, "RPBE": 0.19, "ωB97M-V": -0.66}, "agreement": "The slab's 4 methods with dispersion agree on the sign, and span 0.32 eV, or 55% of r²SCAN+rVV10's value. RPBE, without dispersion, has the opposite sign to r²SCAN+rVV10."}, {"quantity": "reaction energy to the lowest product found", "definition": "The same equation's energy, to the lowest product of a separate search over sites and conformers, which a learned potential proposed and DFT relaxed. No path to that product was calculated. This case's series take this value. Its route or site, before it relaxed: at an OH bonded to one Si, with that group's own hydrogen. In it O98 is bonded to Si74 and Fe113; Fe113 is bonded to O98, N147, N144 and O105.", "eV": {"r²SCAN+rVV10": -0.72, "HSE06-D3(BJ)": -0.82, "rev-vdW-DF2": -0.49, "RPBE": 0.16, "ωB97M-V": -0.84}, "agreement": "The slab's 4 methods with dispersion agree on the sign, and span 0.35 eV, or 49% of r²SCAN+rVV10's value. RPBE, without dispersion, has the opposite sign to r²SCAN+rVV10."}, {"quantity": "reaction energy before anything leaves", "definition": "The energy of the path's end less that of the reactants apart.", "eV": {"r²SCAN+rVV10": -2.1, "HSE06-D3(BJ)": -2.13, "rev-vdW-DF2": -1.79, "RPBE": 0.3, "ωB97M-V": -2.19}, "agreement": "The slab's 4 methods with dispersion agree on the sign, and span 0.40 eV, or 19% of r²SCAN+rVV10's value. RPBE, without dispersion, has the opposite sign to r²SCAN+rVV10."}, {"quantity": "desorption energy of what leaves", "definition": "The energy of the products apart less that of the path's end. It includes the surface's relaxation afterwards, and no barrier to it was searched for.", "eV": {"r²SCAN+rVV10": 1.52, "HSE06-D3(BJ)": 1.47, "rev-vdW-DF2": 1.45, "RPBE": -0.11, "ωB97M-V": 1.53}, "agreement": "The slab's 4 methods with dispersion agree on the sign, and span 0.08 eV, or 5% of r²SCAN+rVV10's value. RPBE, without dispersion, has the opposite sign to r²SCAN+rVV10."}], "rate_constants": {"about": "log₁₀ of rates in s⁻¹ over one saddle at one site, by harmonic transition-state theory. Each takes its method's energies, and r²SCAN+rVV10's quantum vibrations of the atoms that the zero-point terms cover, with those under 50 cm⁻¹ raised to that. The spread is that of the methods with dispersion. It isn't the whole error, since tunnelling, other paths, anharmonic motion and the other atoms' entropy are left out. None is given where a barrier is too low for the theory, or from a molecule that the method binds by under 3kT. They haven't been checked against measurements, and aren't rates of growth or etching.", "tables": [{"of": "From the path's start over the saddle. The molecule can desorb instead, so this doesn't rank gases by how readily they react. The products lie above this saddle, so the whole step can be far slower.", "rates": [{"celsius": 100, "log10_per_second": {"r²SCAN+rVV10": 10.0, "HSE06-D3(BJ)": 10.5, "rev-vdW-DF2": 10.1, "RPBE": null, "ωB97M-V": 10.1}, "spread_in_decades": 0.5}, {"celsius": 200, "log10_per_second": {"r²SCAN+rVV10": 10.6, "HSE06-D3(BJ)": 10.9, "rev-vdW-DF2": 10.6, "RPBE": null, "ωB97M-V": 10.6}, "spread_in_decades": 0.3}, {"celsius": 300, "log10_per_second": {"r²SCAN+rVV10": 10.9, "HSE06-D3(BJ)": 11.2, "rev-vdW-DF2": 10.9, "RPBE": null, "ωB97M-V": 11.0}, "spread_in_decades": 0.3}, {"celsius": 400, "log10_per_second": {"r²SCAN+rVV10": 11.1, "HSE06-D3(BJ)": 11.4, "rev-vdW-DF2": 11.2, "RPBE": null, "ωB97M-V": 11.2}, "spread_in_decades": 0.3}]}, {"of": "Backwards from the path's end over the saddle. The molecule can desorb instead, so this doesn't rank gases by how readily they react.", "rates": [{"celsius": 100, "log10_per_second": {"r²SCAN+rVV10": 0.0, "HSE06-D3(BJ)": 1.2, "rev-vdW-DF2": 0.9, "RPBE": null, "ωB97M-V": 0.4}, "spread_in_decades": 1.2}, {"celsius": 200, "log10_per_second": {"r²SCAN+rVV10": 2.7, "HSE06-D3(BJ)": 3.6, "rev-vdW-DF2": 3.4, "RPBE": null, "ωB97M-V": 3.0}, "spread_in_decades": 0.9}, {"celsius": 300, "log10_per_second": {"r²SCAN+rVV10": 4.4, "HSE06-D3(BJ)": 5.2, "rev-vdW-DF2": 5.0, "RPBE": null, "ωB97M-V": 4.7}, "spread_in_decades": 0.8}, {"celsius": 400, "log10_per_second": {"r²SCAN+rVV10": 5.7, "HSE06-D3(BJ)": 6.3, "rev-vdW-DF2": 6.2, "RPBE": null, "ωB97M-V": 5.9}, "spread_in_decades": 0.6}]}]}, "states": {"about": "All of these are r²SCAN+rVV10's, unless a key names another method. An atom's number is its place in the cell, and a bonded neighbour is any atom within about 1.3 times the sum of the covalent radii, which at a saddle can be a mere contact. Energies count from the surface before the step, with any arriving gas far away. An imaginary wavenumber is from DFT's curvature along a direction that the optimiser's model gave, so its size is a lower limit. Stiff vibrations are the harmonic ones above 1300 cm⁻¹, of the atoms around the reacting bonds alone. Atoms' moments are Hirshfeld's. A slab's gap and edges are those of the whole thin slab at its k-points, surface states and underside included, so they aren't the material's own. Where a molecule has no bound empty level, its LUMO is a state of its box. The dipole is the whole cell's, and is positive where its positive end is on top.", "in_order": [{"state": "the surface before the step", "is": "a minimum", "lengths_Å": {"O98–H102": 0.97}, "stiff_vibrations_per_cm": [3731], "bonded_neighbours_Å": {"O98": "H102 0.97, Si74 1.63", "H102": "O98 0.97"}, "bader_charges_e": {"O98": -1.46, "H102": 0.62}, "gap_eV": {"r²SCAN+rVV10": 6.72, "HSE06-D3(BJ)": 7.77}, "band_edges_from_the_vacuum_eV": {"r²SCAN+rVV10": {"highest_filled": -8.31, "lowest_empty": -1.59}, "HSE06-D3(BJ)": {"highest_filled": -9.17, "lowest_empty": -1.4}}, "dipole_e_Å": -0.08}, {"state": "the arriving gas", "is": "a molecule of FeC₁₆H₃₄N₄", "lengths_Å": {"Fe113–N144": 2.02, "Fe113–N147": 2.02}, "stiff_vibrations_per_cm": [1322, 1333, 1471, 1482, 2952, 2962], "bonded_neighbours_Å": {"Fe113": "N120 2.02, N147 2.02, N144 2.02, N117 2.03", "N144": "C145 1.33, C142 1.45, Fe113 2.02", "N147": "C145 1.33, C148 1.45, Fe113 2.02"}, "bader_charges_e": {"Fe113": 1.26, "N144": -1.31, "N147": -1.31}, "moments_muB": {"molecule": 4.0, "Fe113": 3.54}, "homo_lumo_gap_eV": {"r²SCAN+rVV10": 1.51, "HSE06-D3(BJ)": 3.99}}, {"state": "the path's start", "is": "a minimum", "energy_eV": -1.3, "lengths_Å": {"H102–N144": 1.76, "Fe113–O98": 3.34, "O98–H102": 0.98, "Fe113–N144": 2.11, "Fe113–N147": 2.04}, "stiff_vibrations_per_cm": [1329, 1334, 1430, 1452, 2934, 2978, 3304], "bonded_neighbours_Å": {"O98": "H102 0.98, Si74 1.61", "H102": "O98 0.98", "Fe113": "N120 2.02, N147 2.04, N117 2.09, N144 2.11", "N144": "C145 1.33, C142 1.47, Fe113 2.11", "N147": "C145 1.34, C148 1.46, Fe113 2.04"}, "bader_charges_e": {"O98": -1.5, "H102": 0.63, "Fe113": 1.28, "N144": -1.31, "N147": -1.3, "sum over the atoms from the gas": 0.13}, "moments_muB": {"cell": 4.0, "Fe113": 3.58}, "gap_eV": {"r²SCAN+rVV10": 1.51, "HSE06-D3(BJ)": 4.01}, "dipole_e_Å": 0.77}, {"state": "the saddle", "is": "a saddle", "energy_eV": -1.1, "lengths_Å": {"H102–N144": 1.65, "Fe113–O98": 2.61, "O98–H102": 1.01, "Fe113–N144": 2.37, "Fe113–N147": 2.0}, "angles_deg": {"O98–H102–N144": 167, "Fe113–N144–H102": 67, "H102–O98–Fe113": 62, "N144–Fe113–O98": 64, "N147–Fe113–O98": 97}, "imaginary_wavenumber_per_cm": 102, "stiff_vibrations_per_cm": [1315, 1344, 1376, 1491, 2783, 2982, 3011], "bonded_neighbours_Å": {"O98": "H102 1.01, Si74 1.62", "H102": "O98 1.01", "Fe113": "N147 2.00, N120 2.00, N117 2.12, N144 2.37", "N144": "C145 1.32, C142 1.48, Fe113 2.37", "N147": "C145 1.36, C148 1.47, Fe113 2.00"}, "bader_charges_e": {"O98": -1.51, "H102": 0.62, "Fe113": 1.31, "N144": -1.3, "N147": -1.28}, "moments_muB": {"cell": 4.0, "Fe113": 3.59}, "gap_eV": {"r²SCAN+rVV10": 1.29, "HSE06-D3(BJ)": 3.92}, "dipole_e_Å": 0.76}, {"state": "the path's end", "is": "a minimum", "energy_eV": -2.1, "lengths_Å": {"H102–N144": 1.02, "Fe113–O98": 1.88, "O98–H102": 2.25, "Fe113–N144": 3.01, "Fe113–N147": 2.05}, "bonded_neighbours_Å": {"O98": "Si74 1.59, Fe113 1.88", "H102": "N144 1.02", "Fe113": "O98 1.88, N147 2.05, N120 2.05, N117 2.13", "N144": "H102 1.02, C145 1.34, C142 1.47", "N147": "C145 1.32, C148 1.47, Fe113 2.05"}, "bader_charges_e": {"O98": -1.55, "H102": 0.42, "Fe113": 1.32, "N144": -1.25, "N147": -1.29}, "moments_muB": {"cell": 4.0, "Fe113": 3.53, "O98": 0.13}, "gap_eV": {"r²SCAN+rVV10": 1.67, "HSE06-D3(BJ)": 3.88}, "dipole_e_Å": 1.01}, {"state": "the surface after the step", "is": "a minimum", "lengths_Å": {"Fe113–O98": 1.84}, "bonded_neighbours_Å": {"O98": "Si74 1.58, Fe113 1.84", "Fe113": "O98 1.84, N117 2.05, N120 2.05"}, "bader_charges_e": {"O98": -1.54, "Fe113": 1.35}, "moments_muB": {"cell": 4.0, "Fe113": 3.58, "O98": 0.13}, "gap_eV": {"r²SCAN+rVV10": 1.65, "HSE06-D3(BJ)": 4.14}, "band_edges_from_the_vacuum_eV": {"r²SCAN+rVV10": {"highest_filled": -4.0, "lowest_empty": -2.34}, "HSE06-D3(BJ)": {"highest_filled": -5.2, "lowest_empty": -1.06}}, "dipole_e_Å": 0.56}, {"state": "the leaving gas", "is": "a molecule of C₈H₁₈N₂", "lengths_Å": {"H102–N144": 1.01}, "stiff_vibrations_per_cm": [1349, 1367, 1512, 1671, 2942, 3055, 3608], "bonded_neighbours_Å": {"H102": "N144 1.01", "N144": "H102 1.01, C145 1.37, C142 1.46", "N147": "C145 1.28, C148 1.45"}, "bader_charges_e": {"H102": 0.38, "N144": -1.21, "N147": -1.26}, "homo_lumo_gap_eV": {"r²SCAN+rVV10": 4.92, "HSE06-D3(BJ)": 5.2}}]}, "structures": {"about": "Positions in Å of the reacting groups and the atoms that hold them, with the vacuum along +z. The slab is periodic in its plane, so two bonded atoms may be printed a cell apart. The minima and saddles are r²SCAN+rVV10's.", "the path's start": "Si74 1.23 10.64 12.33; O98 1.47 11.47 13.68; H102 1.31 11.12 14.59; Fe113 1.94 12.37 16.87; C114 4.50 14.67 15.21; C115 3.60 15.28 16.27; C116 4.41 15.63 17.52; N117 2.50 14.36 16.56; C118 1.45 14.75 17.31; C119 1.16 16.17 17.68; N120 0.68 13.74 17.67; C121 -0.56 13.93 18.42; C122 -0.81 12.69 19.26; C123 -1.73 14.21 17.48; H124 4.95 13.74 15.58; H125 5.31 15.36 14.95; H126 3.95 14.46 14.30; H127 3.19 16.21 15.85; H128 5.22 16.32 17.27; H129 3.80 16.08 18.29; H130 4.86 14.72 17.93; H131 1.32 16.32 18.75; H132 1.79 16.87 17.14; H133 0.12 16.41 17.47; H134 -0.44 14.78 19.10; H135 -1.74 12.79 19.83; H136 -0.90 11.81 18.62; H137 0.01 12.52 19.96; H138 -1.88 13.38 16.79; H139 -2.65 14.37 18.04; H140 -1.55 15.10 16.87; C141 -1.19 10.73 15.62; C142 -0.07 9.75 15.93; C143 -0.48 8.85 17.09; N144 1.15 10.52 16.24; C145 2.34 9.95 16.40; C146 2.62 8.50 16.19; N147 3.29 10.85 16.73; C148 4.54 10.40 17.35; C149 5.57 11.52 17.30; C150 4.29 9.99 18.80; H151 -2.09 10.19 15.31; H152 -1.43 11.31 16.52; H153 -0.92 11.43 14.83; H154 0.10 9.13 15.04; H155 0.27 8.10 17.32; H156 -0.65 9.45 17.98; H157 -1.41 8.33 16.84; H158 3.58 8.36 15.68; H159 2.67 7.97 17.14; H160 1.84 8.03 15.59; H161 4.94 9.54 16.80; H162 6.47 11.23 17.85; H163 5.16 12.42 17.78; H164 5.86 11.76 16.28; H165 3.92 10.85 19.36; H166 3.54 9.20 18.87; H167 5.21 9.63 19.27", "the saddle": "Si74 1.21 10.61 12.41; O98 1.40 11.20 13.91; H102 1.45 10.49 14.63; Fe113 2.07 11.93 16.32; C114 4.31 14.92 15.27; C115 3.24 15.19 16.31; C116 3.88 15.55 17.66; N117 2.35 14.03 16.42; C118 1.17 14.11 17.07; C119 0.57 15.38 17.59; N120 0.57 12.93 17.17; C121 -0.72 12.75 17.82; C122 -0.71 11.42 18.55; C123 -1.84 12.80 16.78; H124 4.94 14.08 15.56; H125 4.95 15.80 15.14; H126 3.87 14.69 14.30; H127 2.66 16.06 15.97; H128 4.53 16.42 17.55; H129 3.13 15.78 18.41; H130 4.48 14.72 18.03; H131 0.62 15.41 18.68; H132 1.07 16.25 17.19; H133 -0.49 15.43 17.31; H134 -0.88 13.55 18.56; H135 -1.67 11.24 19.05; H136 -0.54 10.61 17.83; H137 0.08 11.38 19.30; H138 -1.67 12.05 16.01; H139 -2.81 12.60 17.25; H140 -1.90 13.77 16.30; C141 -0.49 8.79 15.24; C142 0.81 8.43 15.95; C143 0.50 7.86 17.33; N144 1.69 9.61 16.01; C145 2.94 9.50 16.41; C146 3.62 8.20 16.71; N147 3.61 10.68 16.53; C148 4.78 10.71 17.43; C149 5.66 11.91 17.13; C150 4.31 10.76 18.88; H151 -1.18 7.94 15.27; H152 -0.98 9.63 15.74; H153 -0.34 9.05 14.20; H154 1.30 7.65 15.35; H155 1.40 7.61 17.89; H156 -0.06 8.59 17.92; H157 -0.10 6.96 17.23; H158 4.61 8.18 16.25; H159 3.74 8.05 17.79; H160 3.05 7.36 16.31; H161 5.38 9.81 17.28; H162 6.49 11.95 17.84; H163 5.09 12.83 17.24; H164 6.08 11.88 16.13; H165 3.75 11.68 19.06; H166 3.65 9.92 19.12; H167 5.16 10.73 19.57", "the path's end": "Si74 1.23 10.63 12.54; O98 1.39 11.19 14.01; H102 0.73 9.67 15.53; Fe113 1.98 11.67 15.73; C114 4.38 14.69 15.35; C115 3.30 14.80 16.41; C116 3.93 14.81 17.81; N117 2.32 13.71 16.25; C118 1.16 13.73 16.95; C119 0.62 14.93 17.67; N120 0.53 12.58 16.87; C121 -0.80 12.32 17.39; C122 -0.72 11.16 18.37; C123 -1.75 12.02 16.23; H124 4.99 13.79 15.50; H125 5.05 15.55 15.40; H126 3.95 14.66 14.35; H127 2.80 15.76 16.25; H128 4.62 15.65 17.91; H129 3.18 14.88 18.59; H130 4.50 13.89 17.97; H131 0.49 14.72 18.73; H132 1.26 15.80 17.56; H133 -0.37 15.18 17.26; H134 -1.18 13.20 17.93; H135 -1.72 10.89 18.74; H136 -0.30 10.28 17.86; H137 -0.08 11.40 19.22; H138 -1.33 11.22 15.61; H139 -2.73 11.69 16.59; H140 -1.89 12.89 15.59; C141 -1.08 8.15 15.17; C142 0.15 7.67 15.92; C143 -0.26 7.19 17.31; N144 1.08 8.81 15.96; C145 2.27 8.91 16.57; C146 2.90 7.63 17.04; N147 2.84 10.09 16.68; C148 3.93 10.24 17.67; C149 5.12 10.99 17.11; C150 3.35 10.96 18.89; H151 -1.79 7.33 15.04; H152 -1.58 8.94 15.72; H153 -0.82 8.53 14.18; H154 0.62 6.85 15.37; H155 0.59 6.86 17.92; H156 -0.77 7.99 17.85; H157 -0.94 6.35 17.20; H158 3.95 7.62 16.74; H159 2.86 7.52 18.12; H160 2.41 6.77 16.59; H161 4.28 9.26 17.99; H162 5.88 11.12 17.88; H163 4.82 11.99 16.78; H164 5.57 10.47 16.26; H165 2.96 11.94 18.60; H166 2.52 10.39 19.32; H167 4.11 11.10 19.66"}, "run_times": ["search for the step's paths with the learned potential PET-MAD and D3(BJ) (167 atoms): 7,777 s on 16 vCPUs (AMD EPYC).", "first guesses at the step's saddles with the learned potential PET-MAD and D3(BJ) (167 atoms): 616 s on 16 vCPUs (AMD EPYC).", "searches for saddles and their ends with a learned potential, and not DFT, 3 runs (167 atoms): 46 to 366 s each on one shared H100.", "turning groups about their bonds, with no energies: 6 s on 4 vCPUs (AMD EPYC).", "relaxations with a learned potential, and not DFT, 2 runs (139 to 167 atoms): 39 to 47 s each on one shared H100.", "checks of the proposed structures with the learned potential PET-MAD and D3(BJ), 2 runs (167 atoms): 475 to 723 s each on 8 vCPUs (AMD EPYC, Intel Xeon).", "r²SCAN+rVV10 relaxation in our DFT code, with the learned potential PET-MAD choosing the steps, 13 runs (112 to 167 atoms): 40 to 2,265 s each on 16 vCPUs (AMD EPYC, Intel Xeon).", "r²SCAN+rVV10 single point in our DFT code, with a search for lower electronic states, 16 runs (112 to 167 atoms): 43 to 1,404 s each on 16 vCPUs (AMD EPYC, AMD EPYC 9755, Intel Xeon, Intel Xeon 6975P-C).", "r²SCAN+rVV10 relaxation of a molecule in our DFT code, with the learned potential PET-MAD choosing the steps (55 atoms): 1,123 s on 16 vCPUs (Intel Xeon).", "r²SCAN+rVV10 single point of a molecule in our DFT code, with a search for lower electronic states (55 atoms): 119 s on 16 vCPUs (AMD EPYC).", "r²SCAN+rVV10 search for saddles and their ends in our DFT code, with the learned potential PET-MAD choosing the steps (167 atoms): 16,965 s on 16 vCPUs (AMD EPYC).", "search for the lowest product with the learned potential PET-MAD and D3(BJ) (167 atoms): 1,051 s on 16 vCPUs (AMD EPYC).", "r²SCAN+rVV10 relaxation of a molecule in our DFT code, with the learned potential PET-MAD choosing the steps, 2 runs (28 atoms): 53 to 59 s each on 8 vCPUs (AMD EPYC).", "r²SCAN+rVV10 single point of a molecule in our DFT code, with a search for lower electronic states, 2 runs (28 atoms): 76 to 93 s each on 8 vCPUs (AMD EPYC 9755).", "rev-vdW-DF2 single point in our DFT code, with a search for lower electronic states, 2 runs (112 to 139 atoms): 34 to 93 s each on 16 vCPUs (AMD EPYC).", "RPBE single point in our DFT code, with a search for lower electronic states, 2 runs (112 to 139 atoms): 29 to 74 s each on 16 vCPUs (AMD EPYC).", "HSE06-D3(BJ) single point in our DFT code, with a search for lower electronic states (139 atoms): 41 s on one H100.", "ωB97M-V single point in our DFT code, with a search for lower electronic states (139 atoms): 76 s on one H100.", "rev-vdW-DF2 single point of a molecule in our DFT code, with a search for lower electronic states (55 atoms): 82 s on 16 vCPUs (Intel Xeon).", "RPBE single point of a molecule in our DFT code, with a search for lower electronic states (55 atoms): 37 s on 16 vCPUs (AMD EPYC).", "HSE06-D3(BJ) single point of a molecule in our DFT code, with a search for lower electronic states, 2 runs (28 to 55 atoms): 13 to 19 s each on one H100.", "ωB97M-V single point of a molecule in our DFT code, with a search for lower electronic states, 2 runs (28 to 55 atoms): 16 to 48 s each on one H100.", "rev-vdW-DF2 single point of a molecule in our DFT code, with a search for lower electronic states (28 atoms): 85 s on 8 vCPUs (AMD EPYC 9755).", "RPBE single point of a molecule in our DFT code, with a search for lower electronic states (28 atoms): 23 s on 8 vCPUs (AMD EPYC 9755).", "HSE06-D3(BJ) single point in our DFT code, with a search for lower electronic states (112 atoms): 18 s on one H200.", "ωB97M-V single point in our DFT code, with a search for lower electronic states (112 atoms): 29 s on one H200.", "rev-vdW-DF2 single points on 4 structures in our DFT code, with a search for lower electronic states (167 atoms): 743 s on 16 vCPUs (Intel Xeon).", "RPBE single points on 4 structures in our DFT code, with a search for lower electronic states (167 atoms): 294 s on 16 vCPUs (AMD EPYC).", "HSE06-D3(BJ) single points on 4 structures in our DFT code, with a search for lower electronic states (167 atoms): 107 s on one H100.", "ωB97M-V single points on 4 structures in our DFT code, with a search for lower electronic states (167 atoms): 300 s on one H100.", "r²SCAN+rVV10 force constants by finite differences in our DFT code, 6 runs (55 to 167 atoms): 118 to 2,925 s each on 16 vCPUs (AMD EPYC, Intel Xeon).", "r²SCAN+rVV10 force constants by finite differences in our DFT code (28 atoms): 610 s on 8 vCPUs (AMD EPYC 9755)."]}